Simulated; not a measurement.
{"formula": "Cu5FeO8", "space_group": "F-43m", "property": "orbital make-up of the electronic states", "method": {"name": "r²SCAN+U (U = 3 eV on Cu and 2.5 eV on Fe), with Löwdin's projections of the states", "program": "our DFT code", "known_error": "In our tests on eleven compounds of Cr to Ni, VASP's U, which acts on other orbitals than our DFT code's, gave the d states 1 to 9 points more of the valence edge, in one made the lowest empty state another band's, and moved the d states' centre up by up to 0.4 eV and the anion's p down by up to 0.6 in the five where those were compared, while another choice of orbitals often changes a share by 10 to 60% of itself."}, "notes": ["Our DFT code projects the states on free atoms' orbitals, made orthogonal by Löwdin's method, and our own script averages over energy, so counts and shares are approximate.", "A shell's centre is the mean energy of the middle 80% of its filled states, over all its element's atoms, and its marks are the means around their 10% and 90% points. Its count includes its share of the bonds, so a formally empty shell has one too.", "What a shell has below the lowest energy that is counted, as in the 2s bands of N, O and F, is left out, so its count can be short.", "Energies are from the valence-band top, and states are counted down to −12 eV. A shell may have gaps between its marks, so its centre is a mean and needn't be a level. Weight in a distant band can pull a mark far out, and the centre too.", "The U lowers the filled states of the shell that it acts on and raises the empty ones, so these figures depend on its size.", "The shares of the highest filled and the lowest empty state are means over any states that are degenerate with them. Those within 0.3 eV can differ, since a flatter band nearby can outweigh that state.", "The rest of the states lies in shells that aren't named, such as most elements' outer s, or in no orbital, as between the atoms. Most metals' empty p shells aren't projected on, so their neighbours' counts and shares take in part of that weight.", "The remaining notes are on the crystal's structure and ground state.", "In our tests on ten oxides and oxychlorides of divalent Cu, the gap in r²SCAN with a U missed measured ones by 0.4 eV on average, and was from 1.0 too narrow to 0.4 too wide.", "r²SCAN+U can choose the wrong magnetic order, or give one to a crystal that really has none.", "Where Cu is beyond divalent, the gap and the moments can be false: r²SCAN with a U gave both to LaCuO₃, whose films are paramagnetic metals (Wang et al., arXiv:2504.07369, 2025)."], "caution": "The crystal's structure or ground state is in some doubt; see the notes after the results.", "values": {"filled_shells": {"Cu 3d": {"electrons_per_atom": 9.1, "centre_eV": -4.31, "lower_mark_eV": -6.8, "upper_mark_eV": -1.3}, "Fe 3d": {"electrons_per_atom": 5.7, "centre_eV": -6.07, "lower_mark_eV": -7.5, "upper_mark_eV": -2.3}, "O 2p": {"electrons_per_atom": 5.1, "centre_eV": -3.71, "lower_mark_eV": -6.8, "upper_mark_eV": -1.1}}, "shares_within_0.3_eV_of_the_valence_band_top_percent": {"Cu 3d": 52, "O 2p": 41, "Fe 3d": 3, "the rest": 4}, "shares_within_0.3_eV_of_the_conduction_band_bottom_percent": {"Cu 3d": 59, "O 2p": 30, "Fe 3d": 1, "the rest": 11}, "shares_of_the_highest_filled_state_percent": {"O 2p": 50, "Cu 3d": 42, "Fe 3d": 4, "the rest": 3}, "shares_of_the_lowest_empty_state_percent": {"Cu 3d": 64, "O 2p": 22, "Fe 3d": 1, "the rest": 14}, "other_spins_edge_below_the_valence_band_top_eV": 0.4, "other_spins_edge_above_the_conduction_band_bottom_eV": 1.91, "top_and_bottom_have_opposite_spins": false}, "structure": {"cell": {"a": 8.265}, "sites": [["Cu", "4a", 0, 0, 0], ["Cu", "16e", 0.626, 0.626, 0.626], ["Fe", "4c", 0.25, 0.25, 0.25], ["O", "16e", 0.3818, 0.3818, 0.3818], ["O", "16e", 0.864, 0.864, 0.864]], "relaxed_in": "r²SCAN+U (U = 3 eV on Cu and 2.5 eV on Fe)", "starting_structure": "a calculated one from the Alexandria database"}, "ground_state": {"method": "r²SCAN+U", "program": "our DFT code", "energy_above_hull_meV_per_atom": 84, "magnetic_order": "ferrimagnetic"}, "notes_on_the_results": {"notes": ["The remaining notes are on the crystal's structure and ground state.", "The electrons with a U may settle in several states, and this is the lowest that a search found in this cell."]}, "run_times": {"this_property": ["Our DFT code, r²SCAN+U single point with density of states (14 atoms, 6×6×6 k-mesh, 12×12×12 k-mesh for the density of states, spin-polarised): 33 s on 16 vCPUs (AMD EPYC)."]}}